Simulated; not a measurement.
{"formula": "NH4YbP2O7", "space_group": "P2_1/c", "property": "effective masses", "method": {"name": "r²SCAN without spin–orbit coupling or phonons, as the bare bands' conductivity masses, averaged over each edge's carriers at 300 K", "program": "The DFT code and BoltzTraP2 26.3.1"}, "notes": ["A carrier's mass is the harmonic mean over directions.", "The distance to the next band is the least at one k-point, among the states within 0.1 eV of the edge.", "A density-of-states mass is that of one band with both spins which would hold as many carriers.", "Spin–orbit coupling on its heavy atoms can change the masses markedly.", "The moments are held in their order, which a real crystal may have lost at 300 K. Another order, even of nearly the same energy, can halve or double a heavy mass.", "Values are capped at 50 mₑ. A heavier mass is only rough, and the interpolation's noise can make it far too light.", "Coordinates of k are in the reciprocal axes of the conventional cell.", "The remaining notes are on the crystal's structure and ground state.", "r²SCAN binds trivalent Yb too weakly, by about 0.6 eV for each Yb atom beyond its usual error, and divalent YbCl₂ by 0.4, in our tests against measurement. It also puts Yb's filled 4f levels too high, which narrows the gap of a compound of divalent Yb or closes it.", "Beside the open 4f shell of trivalent Ce, Eu or Yb, the gap in r²SCAN usually opens at the 4f levels, and was 4 to 8 times too narrow in our tests on five oxides.", "With spin–orbit coupling a gap in r²SCAN is usually too narrow, so it needn't be nearer the real one than the gap without.", "r²SCAN can choose the wrong magnetic order, or give one to a crystal that really has none."], "caution": "Some of these results are doubtful; see the notes after them.", "values": {"electron_mass_mₑ": "over 50", "electron_masses_by_direction_mₑ": {"along b": 29, "at 12° from [10−1]": "over 50", "at 20° from [101]": "over 50"}, "electron_density_of_states_mass_mₑ": 15, "effective_density_of_conduction_states_at_300_K_per_cm3": 1.5e+21, "conduction_bottom_at": "zone-boundary point k = (0.5, 0, 0)", "distance_to_the_next_conduction_band_of_its_spin_eV": 0.0, "distance_to_the_conduction_bottom_of_the_other_spin_eV": 4.45, "hole_mass_mₑ": 24, "hole_masses_by_direction_mₑ": {"at 13° from [101]": 16, "along b": 19, "at 5° from [10−1]": "over 50"}, "hole_density_of_states_mass_mₑ": 9.7, "effective_density_of_valence_states_at_300_K_per_cm3": 7.6e+20, "valence_top_at": "Γ", "distance_to_the_next_valence_band_of_its_spin_eV": 0.0, "distance_to_the_valence_top_of_the_other_spin_eV": 0.36}, "structure": {"cell": {"a": 7.525, "b": 10.941, "c": 8.616, "beta": 104.39}, "sites": [["N", "4e", 0.1988, 0.1679, 0.0553], ["H", "4e", 0.108, 0.2371, 1.016], ["H", "4e", 0.1342, 0.102, 0.1079], ["H", "4e", 0.2359, 0.1315, 0.9583], ["H", "4e", 0.3153, 0.1985, 0.1378], ["Yb", "4e", 0.2329, 0.6022, 0.2513], ["P", "4e", 0.1346, 0.9014, 0.3162], ["P", "4e", 0.4448, 0.6387, 0.6819], ["O", "4e", 0.0154, 0.0026, 0.2211], ["O", "4e", 0.0799, 0.724, 0.7441], ["O", "4e", 0.1439, 0.5931, 0.9924], ["O", "4e", 0.3323, 0.6182, 0.5127], ["O", "4e", 0.3396, 0.5696, 0.7989], ["O", "4e", 0.3671, 0.0793, 0.7826], ["O", "4e", 0.4613, 0.727, 0.2314]], "relaxed_in": "r²SCAN", "starting_structure": "a measured one from the Crystallography Open Database"}, "ground_state": {"method": "r²SCAN", "program": "dft", "energy_above_hull_meV_per_atom": 0, "magnetic_order": "ferromagnetic", "kind_of_order_is_decided_in_this_method": false}, "notes_on_the_results": {"notes": ["Electrons, whose edge lies at the zone-boundary point k = (0.5, 0, 0): 28.8 mₑ along b, 140 at 12° from [10−1] and 200 at 20° from [101], with a harmonic mean of 64. Their density-of-states mass, that of one band with both spins which would hold as many carriers as all their valleys do, is 15.0 mₑ. At the edge's own wavevector, the next band of its spin lies 0.03 eV higher. Among the states within 0.1 eV of the edge, that vertical distance falls to zero. The other spin's edge lies about 4.45 eV higher.", "Holes, whose edge lies at Γ: 16.3 mₑ at 13° from [101], 18.8 along b and 110 at 5° from [10−1], with a harmonic mean of 24.3. Their density-of-states mass, that of one band with both spins which would hold as many carriers as all their valleys do, is 9.70 mₑ. At the edge's own wavevector, the next band of its spin lies 0.07 eV lower. Among the states within 0.1 eV of the edge, that vertical distance falls to zero. The other spin's edge lies about 0.36 eV lower.", "HSE06 puts the valence top at zone-boundary point k = (0.5, 0, 0), so the holes' masses may differ from these.", "The gap of these bands, 0.98 eV, is well under HSE06's, 4.95, so their edges may be other states than the real ones, or have other shapes.", "A check of the slopes at some points suggests that the interpolation makes the holes about 11% too heavy.", "The remaining notes are on the crystal's structure and ground state.", "The magnetic order is undecided, since the lowest states are too close to rank with confidence.", "The gap depends on the order: in r²SCAN and on the same k-points, another state, with opposed spins and no net moment, has a gap that is 0.08 eV wider.", "The ground state's band edges weren't searched for again with spin–orbit coupling, so its gap with that may be too wide."], "on_the_method": {"known_error": "We have no test on magnets or on bands as narrow as its electrons' and holes', whose masses depend strongly on the functional, and whose real carriers often hop as small polarons."}}, "run_times": {"this_property": ["r²SCAN single point with band energies, 7 runs (60 atoms, 72 k-points, spin-polarised): from 64 s (bands at 2 k-points) to 4.2 min (bands at 160 k-points) on 16 vCPUs (AMD EPYC), summing to 22 min.", "BoltzTraP2, band interpolation and Boltzmann transport (60 atoms, 21 bands, 154 irreducible k-points): 5 s on 4 vCPUs (Intel Xeon).", "Together these used 5.8 vCPU-hours."]}}